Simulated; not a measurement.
{"material": "amorphous SiO₂/largely crystalline HfO₂ with an oxide layer of 50% Gd and 50% Ta", "family": "dipole layers between amorphous silica and largely crystalline hafnia", "design": {"dopant": "Gd", "codopant": "Ta", "share": 50}, "added_cations_1e14_per_cm2": {"Gd": 3.63, "Ta": 3.63}, "method": "Learned potentials made this structure. NEP89 quenched the two films, and PET-MAD relaxed them, and then, with every mass set to 25 u, melted the middle of the stack at 5000 K, held it at 3200 K for 4.5 ps, cooled it to 1400 K in 9 ps and then to 100 K, and relaxed it. r²SCAN in VASP at 420 eV (PAW, Γ point, dipole correction) then relaxed it for up to 12 steps, towards 0.12 eV/Å. Atoms tagged 0 stayed where the potentials put them, and those tagged 2 moved as one body. A threshold shift is the vacuum step of a blank, which is the same stack with a layer of HfO₂, less this stack's. The learned potential is poor for open 4f shells, so it melted Y in place of Gd, and only the DFT relaxation tells the two apart. There Gd is trivalent, with its 4f electrons held in the core, so their levels are left out of the gap. Our DFT code has no PAW file of Eu, Gd or Yb with 4f in the core, so VASP calculated these cells. The undoped ones are our DFT code's.", "check_against_measurements": "This method missed its check: for six elements, differences between mean shifts were 0.32 V off, where 0.25 was allowed and predicting no change gives 0.44. That supports a large change's direction, and not its size. The other quantities are unchecked. Measured with Gd alone, in other stacks: about −0.35 V from a cap of unknown dose, though +0.11 V without the gate's silicon overlayer (Caraveo-Frescas et al., Applied Physics Letters, 2012).", "limits": "There is no silicon channel, gate metal or fixed charge, and the layer was put at the interface by hand. The potentials have no explicit long-range electrostatics. PET-MAD's energies favour large dipoles more than r²SCAN's do, so it probably exaggerates differences between layers. The slab's free faces can set its gap. The melt's height is fixed by an assumed volume for each oxide, which the added thickness mostly repeats.", "note": "This is one small glass. Its step scatters from glass to glass by 0.6 to 1.2 V, depending on the layer, so only the mean of many is a prediction. A state's shares are of its weight inside VASP's PAW spheres, and another division would give other shares.", "zero_of_the_shifts": "The blank only adds HfO₂ to HfO₂, which should shift nothing, yet its vacuum step lies 0.26 ± 0.05 V from that of the stack with no layer, for an unknown cause. So the zero of these shifts is unsure by about that much, and those from the blank were mostly more negative than the measured ones. This layer's mean shift is negative from the blank and positive from the stack with no layer, so the calculation doesn't show which way it moves a threshold.", "threshold_shift_of_all_cells_V": {"mean": -0.164, "standard_error": 0.07, "cells": 128, "mean_from_the_stack_with_no_layer": 0.1}, "r2SCAN": {"vacuum_step_hafnia_less_silica_eV": -0.474, "slab_gap_eV": 3.205, "highest_filled_state_shares": {"O": 0.93, "Si": 0.0, "Hf": 0.05, "Gd": 0.01, "Ta": 0.01}, "lowest_empty_state_shares": {"O": 0.57, "Si": 0.4, "Hf": 0.0, "Gd": 0.03, "Ta": 0.01}, "threshold_shift_V": -0.3, "largest_force_left_eV_per_angstrom": 0.106, "dopants": {"Gd": {"effective_coordination_number": 4.76, "oxygen_bond_angstrom": 2.273, "share_of_its_oxygens_on_Si": 0.35, "share_of_its_oxygens_on_Hf": 0.29}, "Ta": {"effective_coordination_number": 4.65, "oxygen_bond_angstrom": 1.928, "share_of_its_oxygens_on_Si": 0.17, "share_of_its_oxygens_on_Hf": 0.44}}, "Si_O_Si_bridges": 43, "oxygens_on_one_Si": 9, "O_O_bonds": 0}, "structure_from_the_learned_potentials": {"cell_angstrom": [10.5, 10.5, 30.0], "elements": "O O O O O O Si O O O O Si O Si O O O O O O Si Si O O O Si O O Si Si O O Si O O O Si Si O O O Si O Si O Si O O O O O Si Si Si O O Si Si O Si O Si O Si O O O Si O O O Si O O O Hf O O O Hf Hf Hf O O O Hf Hf O O O O O O O O O O O Hf O O Hf O Hf O Hf O O Hf Hf O O Hf O O Hf Hf Hf O O O O O Hf Hf Hf O O O O O O Hf O O O Hf Hf O O Hf Hf O O O O O Gd O O Gd O Ta O O Ta O Ta O O O O Gd O Gd O O Ta", "tags": "100011010110110101000100011010111101001101001011100110001101101100100010121122221211212212122221111112212112212121122112222121111212211211122212111111111111111111111111", "positions_angstrom": [[0.281, 3.48, 12.229], [0.661, 9.747, 8.4], [6.392, 0.08, 6.135], [7.056, 6.276, 8.025], [8.599, 1.824, 12.109], [5.002, 4.706, 12.054], [3.548, 4.322, 8.647], [8.959, 3.2, 14.244], [1.014, 5.761, 5.777], [1.977, 7.96, 9.551], [7.259, 5.486, 13.987], [2.032, 4.522, 6.076], [4.286, 7.059, 11.8], [7.012, 9.633, 10.117], [0.21, 8.219, 6.282], [8.684, 2.041, 9.638], [8.786, 9.761, 7.125], [3.65, 5.352, 9.877], [6.623, 9.384, 8.55], [3.448, 2.837, 9.294], [7.683, 5.137, 8.956], [3.133, 9.444, 14.012], [4.848, 4.446, 7.678], [6.923, 8.059, 6.2], [3.56, 4.6, 5.424], [0.682, 6.884, 9.653], [6.314, 2.835, 13.353], [0.083, 6.417, 8.189], [1.816, 9.626, 9.513], [8.781, 2.547, 8.15], [6.117, 8.33, 13.584], [2.399, 5.197, 12.3], [0.011, 10.121, 13.98], [3.853, 0.211, 14.742], [0.452, 0.403, 6.022], [0.112, 1.2, 13.578], [10.4, 6.648, 6.579], [6.131, 1.59, 6.703], [0.827, 5.464, 10.393], [8.631, 9.65, 10.336], [1.228, 3.154, 5.627], [0.781, 5.039, 12.004], [7.602, 1.926, 7.262], [0.953, 1.858, 6.588], [10.126, 7.722, 10.589], [5.069, 4.354, 6.071], [7.885, 5.467, 10.438], [5.31, 3.722, 15.434], [6.536, 3.068, 10.764], [2.431, 1.623, 7.198], [10.278, 2.245, 7.642], [9.783, 2.475, 13.036], [7.63, 1.87, 10.84], [3.51, 1.493, 8.39], [5.62, 2.829, 5.751], [5.017, 1.381, 7.856], [5.14, 8.341, 12.304], [5.448, 3.167, 11.978], [8.871, 6.285, 6.092], [3.768, 5.581, 11.508], [0.92, 10.041, 10.829], [7.275, 6.494, 6.434], [1.538, 9.579, 13.878], [10.009, 9.268, 11.104], [2.263, 4.556, 7.688], [8.531, 4.134, 8.018], [6.195, 8.586, 11.028], [10.399, 9.663, 6.955], [6.222, 5.468, 5.679], [3.064, 0.186, 9.199], [9.709, 9.311, 12.706], [7.186, 9.444, 7.014], [3.688, 5.59, 17.026], [4.105, 10.156, 24.563], [4.222, 9.043, 20.311], [9.331, 7.868, 20.426], [9.341, 2.509, 22.562], [7.601, 7.716, 24.518], [7.607, 10.158, 24.566], [5.852, 3.757, 24.146], [5.904, 2.629, 20.411], [7.604, 1.098, 23.041], [9.375, 1.249, 18.89], [9.379, 6.397, 19.126], [4.103, 2.463, 24.513], [0.552, 0.017, 19.363], [4.107, 6.343, 23.04], [9.354, 10.479, 22.752], [8.781, 7.635, 14.733], [4.102, 4.906, 24.571], [0.579, 1.321, 20.924], [2.347, 2.503, 22.561], [0.608, 4.903, 24.576], [9.349, 7.757, 22.56], [5.856, 10.48, 22.749], [7.581, 1.352, 20.837], [8.063, 6.678, 17.08], [4.458, 9.363, 17.442], [2.387, 2.658, 20.443], [7.63, 6.743, 21.004], [2.387, 6.583, 18.977], [5.857, 9.008, 24.138], [5.85, 2.506, 22.558], [4.137, 5.286, 19.25], [7.602, 4.908, 24.575], [9.247, 2.752, 20.35], [4.085, 6.573, 20.908], [0.598, 2.461, 24.516], [9.351, 3.758, 24.15], [5.904, 7.726, 20.472], [5.856, 5.227, 22.756], [4.116, 1.296, 20.797], [7.604, 6.346, 23.046], [0.646, 6.601, 20.881], [5.622, 3.838, 18.623], [2.358, 9.005, 24.138], [0.608, 6.34, 23.043], [7.779, 10.477, 18.728], [2.233, 1.223, 18.964], [2.363, 7.752, 22.554], [7.597, 2.465, 24.518], [4.111, 7.714, 24.511], [9.356, 5.231, 22.763], [2.311, 7.95, 20.462], [4.104, 1.094, 23.038], [0.544, 5.211, 19.112], [0.606, 3.803, 20.577], [9.411, 3.99, 18.692], [2.481, 3.969, 18.828], [0.613, 7.711, 24.51], [6.148, 1.191, 15.958], [2.356, 5.225, 22.753], [9.355, 9.01, 24.143], [0.431, 7.778, 16.755], [0.924, 4.932, 17.086], [0.606, 10.152, 24.569], [7.741, 5.206, 18.369], [3.921, 0.002, 18.973], [4.154, 3.845, 20.7], [2.352, 10.477, 22.75], [0.603, 1.093, 23.043], [2.354, 3.757, 24.146], [0.582, 9.112, 20.791], [5.857, 7.756, 22.554], [2.38, 3.603, 14.974], [4.18, 2.232, 12.13], [7.56, 9.476, 16.998], [5.666, 9.492, 15.618], [9.824, 9.901, 15.394], [7.519, 3.882, 20.33], [2.59, 7.773, 16.968], [9.513, 9.209, 18.764], [5.642, 2.634, 17.007], [10.262, 5.972, 12.79], [7.325, 9.109, 20.076], [9.138, 8.191, 16.407], [2.143, 9.245, 18.764], [7.236, 3.874, 14.716], [7.4, 3.807, 16.726], [5.902, 6.369, 18.984], [3.528, 8.237, 15.024], [5.897, 1.2, 18.697], [8.379, 6.939, 12.8], [6.634, 0.614, 10.626], [3.952, 2.291, 14.264], [3.889, 9.373, 12.551], [3.757, 2.448, 17.021], [2.552, 4.13, 16.719]]}, "structure_after_r2SCAN": {"cell_angstrom": [10.5, 10.5, 30.0], "elements": "O O O O O O Si O O O O Si O Si O O O O O O Si Si O O O Si O O Si Si O O Si O O O Si Si O O O Si O Si O Si O O O O O Si Si Si O O Si Si O Si O Si O Si O O O Si O O O Si O O O Hf O O O Hf Hf Hf O O O Hf Hf O O O O O O O O O O O Hf O O Hf O Hf O Hf O O Hf Hf O O Hf O O Hf Hf Hf O O O O O Hf Hf Hf O O O O O O Hf O O O Hf Hf O O Hf Hf O O O O O Gd O O Gd O Ta O O Ta O Ta O O O O Gd O Gd O O Ta", "tags": "100011010110110101000100011010111101001101001011100110001101101100100010121122221211212212122221111112212112212121122112222121111212211211122212111111111111111111111111", "positions_angstrom": [[0.411, 3.318, 12.135], [0.661, 9.747, 8.4], [6.392, 0.08, 6.135], [7.056, 6.276, 8.025], [8.768, 1.668, 12.058], [5.079, 4.567, 11.96], [3.548, 4.322, 8.647], [9.146, 3.061, 14.177], [1.014, 5.761, 5.777], [2.006, 7.934, 9.5], [7.375, 5.346, 13.988], [2.032, 4.522, 6.076], [4.334, 6.929, 11.81], [7.057, 9.553, 10.109], [0.21, 8.219, 6.282], [8.759, 1.925, 9.594], [8.786, 9.761, 7.125], [3.674, 5.353, 9.859], [6.623, 9.384, 8.55], [3.448, 2.837, 9.294], [7.683, 5.137, 8.956], [3.261, 9.175, 13.969], [4.848, 4.446, 7.678], [6.923, 8.059, 6.2], [3.56, 4.6, 5.424], [0.742, 6.825, 9.646], [6.507, 2.734, 13.231], [0.083, 6.417, 8.189], [1.833, 9.603, 9.496], [8.781, 2.547, 8.15], [6.283, 8.129, 13.433], [2.476, 5.047, 12.278], [0.169, 9.959, 13.972], [4.0, -0.145, 14.808], [0.452, 0.403, 6.022], [0.264, 1.042, 13.568], [10.4, 6.648, 6.579], [6.131, 1.59, 6.703], [0.906, 5.389, 10.36], [8.676, 9.504, 10.322], [1.228, 3.154, 5.627], [0.87, 4.896, 11.96], [7.602, 1.926, 7.262], [0.953, 1.858, 6.588], [10.205, 7.628, 10.628], [5.069, 4.354, 6.071], [7.903, 5.475, 10.44], [5.545, 3.421, 15.393], [6.69, 2.992, 10.682], [2.431, 1.623, 7.198], [10.278, 2.245, 7.642], [9.956, 2.309, 12.984], [7.753, 1.765, 10.831], [3.51, 1.493, 8.39], [5.62, 2.829, 5.751], [5.017, 1.381, 7.856], [5.227, 8.198, 12.22], [5.585, 3.053, 11.889], [8.871, 6.285, 6.092], [3.829, 5.462, 11.494], [0.945, 9.982, 10.822], [7.275, 6.494, 6.434], [1.676, 9.384, 13.791], [10.056, 9.18, 11.115], [2.263, 4.556, 7.688], [8.531, 4.134, 8.018], [6.206, 8.463, 10.915], [10.399, 9.663, 6.955], [6.222, 5.468, 5.679], [3.064, 0.186, 9.199], [9.788, 9.213, 12.717], [7.186, 9.444, 7.014], [4.01, 5.17, 16.915], [4.428, 9.69, 24.41], [4.563, 8.571, 20.151], [9.631, 7.455, 20.303], [9.664, 2.043, 22.409], [7.924, 7.25, 24.365], [7.93, 9.692, 24.413], [6.175, 3.291, 23.993], [6.175, 2.179, 20.287], [7.926, 0.632, 22.888], [9.707, 0.846, 18.802], [9.754, 6.015, 18.994], [4.425, 1.997, 24.36], [0.87, -0.423, 19.237], [4.43, 5.877, 22.887], [9.677, 10.013, 22.599], [8.772, 7.558, 14.706], [4.424, 4.44, 24.418], [0.919, 0.86, 20.794], [2.67, 2.037, 22.408], [0.93, 4.437, 24.423], [9.672, 7.291, 22.407], [6.179, 10.014, 22.596], [7.882, 0.873, 20.679], [8.354, 6.362, 17.029], [4.713, 8.911, 17.309], [2.689, 2.202, 20.31], [7.955, 6.243, 20.835], [2.703, 6.133, 18.889], [6.179, 8.542, 23.985], [6.173, 2.04, 22.405], [4.43, 4.834, 19.148], [7.925, 4.442, 24.422], [9.567, 2.338, 20.217], [4.418, 6.121, 20.779], [0.92, 1.995, 24.363], [9.674, 3.292, 23.997], [6.224, 7.258, 20.346], [6.178, 4.761, 22.603], [4.431, 0.835, 20.653], [7.927, 5.88, 22.893], [0.978, 6.144, 20.763], [5.814, 3.344, 18.565], [2.68, 8.539, 23.986], [0.931, 5.874, 22.89], [8.079, 10.116, 18.768], [2.546, 0.776, 18.83], [2.686, 7.286, 22.401], [7.919, 1.998, 24.366], [4.434, 7.248, 24.358], [9.678, 4.765, 22.61], [2.624, 7.503, 20.337], [4.426, 0.628, 22.885], [0.88, 4.789, 19.029], [0.925, 3.343, 20.456], [9.734, 3.609, 18.6], [2.768, 3.523, 18.705], [0.935, 7.245, 24.357], [6.403, 0.873, 15.736], [2.678, 4.759, 22.6], [9.678, 8.543, 23.99], [0.654, 7.496, 16.592], [1.256, 4.651, 16.993], [0.928, 9.686, 24.416], [8.098, 4.884, 18.305], [4.213, -0.465, 18.841], [4.42, 3.397, 20.607], [2.675, 10.011, 22.597], [0.926, 0.627, 22.89], [2.676, 3.29, 23.993], [0.885, 8.655, 20.648], [6.179, 7.289, 22.401], [2.639, 3.233, 14.855], [4.387, 2.028, 12.015], [7.786, 9.191, 17.012], [5.976, 9.153, 15.523], [10.046, 9.71, 15.411], [7.811, 3.397, 20.177], [2.821, 7.307, 16.804], [9.793, 8.816, 18.657], [5.927, 2.255, 16.908], [10.344, 5.795, 12.768], [7.671, 8.623, 20.008], [9.349, 7.954, 16.381], [2.453, 8.798, 18.669], [7.42, 3.71, 14.666], [7.634, 3.523, 16.683], [6.206, 5.888, 18.866], [3.63, 7.854, 14.819], [6.198, 0.754, 18.565], [8.445, 6.804, 12.734], [6.735, 0.515, 10.696], [4.253, 1.908, 14.183], [4.028, 9.27, 12.504], [4.043, 2.048, 16.879], [2.838, 3.742, 16.609]]}, "run_times": ["melt and quench of 2 cells with the learned potential PET-MAD, 64 runs (168 atoms): 2,312 to 5,656 s each on 4 vCPUs (AMD EPYC, Intel Xeon).", "r²SCAN relaxation in VASP, 128 runs (168 atoms): 1,260 to 5,704 s each on 16 vCPUs (AMD EPYC, Intel Xeon).", "HSE06 single point in VASP, 4 runs (168 atoms): 2,047 to 4,325 s each on 16 vCPUs (AMD EPYC)."]}